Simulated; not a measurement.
{"material": "amorphous As₁₀Se₆₀Te₃₀", "nominal_atomic_percent": {"As": 10.0, "Se": 60.0, "Te": 30.0}, "how_its_cells_were_made": "A learned potential (a NEP) cooled 6 melts of about 100 atoms (starting temperature 1200 K) at 0.7 K/ps, under 0.3 GPa, and another, PET-MAD, annealed them. VASP, in r²SCAN+rVV10 without spin, then relaxed each glass's atoms and volume at 0 K. The melts were cooled under a load, which was chosen to bring six trial glasses near their measured densities. So fast a quench leaves more disorder than a real glass has, and the composition may really crystallise or unmix.", "cell": "Number 2 of 6. One cell's values scatter about the glass's.", "atoms_in_the_cell": {"As": 10, "Se": 60, "Te": 30}, "structure": {"method": "A learned potential's quench, last relaxed in r²SCAN+rVV10 by our DFT code.", "cubic_cell_side_angstrom": 14.832, "positions_angstrom": {"As": [[6.99, 4.72, 7.81], [14.45, 11.03, 4.29], [7.1, 14.16, 6.38], [1.11, 9.21, 6.9], [5.63, 12.78, 2.89], [8.59, 14.61, 1.96], [8.97, 11.69, 13.22], [13.75, 13.51, 1.57], [14.03, 8.6, 9.52], [4.39, 7.88, 7.64]], "Se": [[12.79, 3.22, 11.11], [9.67, 6.61, 0.48], [4.98, 5.18, 6.52], [1.03, 4.97, 12.73], [3.75, 13.75, 4.1], [14.25, 12.0, 7.42], [5.51, 11.21, 14.46], [3.27, 5.48, 11.97], [13.52, 6.43, 8.52], [10.8, 10.68, 1.29], [4.05, 11.95, 1.25], [8.84, 1.94, 0.82], [5.07, 8.83, 5.52], [1.63, 10.5, 11.88], [8.38, 0.0, 8.36], [12.74, 2.1, 0.11], [11.43, 2.18, 8.19], [14.43, 13.32, 14.09], [3.63, 8.19, 1.55], [2.02, 3.34, 0.35], [14.03, 8.3, 11.92], [6.92, 8.88, 2.52], [13.66, 9.04, 3.18], [11.77, 9.26, 9.14], [6.19, 0.08, 1.92], [1.94, 10.08, 4.72], [12.29, 0.96, 11.42], [9.45, 12.2, 10.95], [8.95, 9.24, 13.13], [11.17, 11.96, 14.21], [5.08, 13.97, 7.72], [8.15, 3.51, 6.09], [9.78, 5.22, 6.01], [6.14, 2.72, 8.93], [10.58, 0.07, 7.52], [13.24, 12.43, 11.16], [6.58, 5.04, 0.24], [9.12, 0.58, 4.18], [2.95, 9.89, 8.28], [3.33, 1.61, 11.67], [2.73, 2.59, 7.25], [0.0, 2.59, 5.42], [13.29, 6.02, 1.22], [10.98, 8.5, 5.74], [0.0, 0.8, 13.06], [4.23, 4.21, 3.07], [1.62, 6.91, 6.17], [2.84, 2.43, 2.41], [6.48, 8.51, 8.66], [2.97, 7.33, 10.55], [0.65, 11.99, 2.35], [3.9, 3.34, 9.15], [0.11, 0.71, 2.13], [6.36, 3.74, 2.2], [9.36, 4.23, 10.28], [12.19, 6.88, 12.22], [13.17, 7.8, 5.09], [0.88, 5.74, 8.09], [9.67, 8.39, 3.8], [14.52, 0.64, 9.34]], "Te": [[0.84, 5.68, 2.04], [13.86, 3.95, 3.48], [9.14, 14.73, 11.61], [6.34, 3.48, 13.05], [3.91, 9.31, 11.87], [0.96, 10.49, 14.4], [1.77, 0.28, 7.77], [6.2, 14.73, 11.7], [0.73, 2.84, 11.13], [11.12, 8.57, 14.39], [10.04, 5.9, 2.98], [9.12, 6.66, 11.0], [7.73, 11.62, 6.38], [9.0, 11.55, 3.94], [5.51, 12.75, 10.01], [11.54, 0.09, 3.68], [5.85, 8.63, 0.33], [3.45, 12.08, 6.02], [11.47, 12.3, 4.87], [6.06, 6.6, 4.63], [11.03, 2.8, 1.87], [11.92, 3.65, 6.17], [12.88, 4.46, 13.74], [1.79, 7.81, 14.69], [0.61, 13.26, 10.47], [0.58, 0.17, 4.61], [12.19, 11.8, 8.66], [2.46, 0.98, 13.96], [9.04, 3.01, 12.54], [6.39, 6.98, 10.75]]}}, "density": {"method": "The volume that VASP's r²SCAN+rVV10 gave after the learned potential's quench.", "known_error": "It was about 4% under the measured density in 32 chalcogenide glasses and films.", "g_per_cm3": 4.74}, "thermal_conductivity": {"method": "Calculated by the harmonic theory of Allen and Feldman, in r²SCAN+rVV10 without spin, by our plane-wave PAW DFT code. That relaxed the cell's atoms again at its volume, to 0.003 eV/Å, and found its force constants by perturbation theory, at 300 eV and Γ. They were interpolated to 4×4×4 wavevectors, with the long-ranged forces of the Born charges. A mode's diffusivity sums its couplings to the others by the heat flux, and we gave that sum's delta function a Gaussian's standard deviation of 0.31 meV, which is four spacings of the lower half of the modes. The modes have Bose–Einstein statistics, and the structure is frozen at every temperature. Anharmonicity, the long free paths of sound waves, any electrons' heat and a film's interfaces are left out.", "known_error": "It usually reads low, and it failed its check on changes. For about 35 chalcogenide glasses and films at room temperature, it gave a median of about 0.75 of the measured value, and 0.6 to 1.15 for eight in ten. Most bulk selenides read about 0.7, as did Ge₂Sb₂Te₅, the best-measured film, while one laboratory's films and two Te-rich glasses mostly read high. It followed the changes among bulk Ge–Ga–Se glasses, but among like tellurides it did worse than assuming none. Other temperatures are unchecked, and many such glasses soften or crystallise below 600 K.", "at_300_k_w_per_m_k": 0.144, "along_x_y_and_z_at_300_k_w_per_m_k": [0.15, 0.146, 0.135], "by_temperature_w_per_m_k": {"100 K": 0.134, "150 K": 0.14, "200 K": 0.142, "250 K": 0.143, "300 K": 0.144, "400 K": 0.144, "500 K": 0.145, "600 K": 0.145}}, "dielectric_response": {"method": "Perturbation theory in r²SCAN+rVV10 by our DFT code, on one shifted k-point, with the ions' part from the harmonic modes at Γ. One soft mode can dominate that part in a cell.", "known_error": "These weren't checked against measurements, and defect levels in a quenched cell's gap can inflate them. In 99 chalcogenide cells the electronic constant was a median 6% above that of a method in VASP, and the static one 9%. In this cell, the program warned that the k-points may be too few for this response.", "electronic_dielectric_constant": 12.4, "static_dielectric_constant": 26.7, "mean_born_charges_e": {"As": 1.86, "Se": -0.83, "Te": 1.04}}, "run_times": ["r²SCAN+rVV10 relaxation, perturbation theory with a field and Allen–Feldman sums in our DFT code (100 atoms): 2,639 s on 16 vCPUs (AMD EPYC)."]}